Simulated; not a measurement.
{"material": "Os(0001) on TaB(111) (CrB structure)", "family": "metal films on borides", "design": {"metal": "Os(0001)", "substrate": "TaB(111)"}, "interface": "Os(0001) on TaB(111) (CrB structure)", "metal_structure": "hcp", "model": "A clean film on a clean face, at 0 K. It is strained to a common cell with at least six of its atoms to a layer, and never to a smaller one or a multiple of that, even where the two lattices match, so it usually meets the face at many different sites. The work of adhesion is the work to part them, or twice the metal's surface energy if that is less. The contact angle follows from it by the Young–Dupré equation.", "method": "r²SCAN+rVV10 with PAW at 450 eV, in the DFT code. The learned potential PET-MAD searched for the face's reconstruction and the film's placing, and DFT relaxed the lowest that it found, with the ceramic's lower half held and the film's outer layers rigid. There is no dipole correction. Each material's crystal and surface energy, and an insulator's band edges, were calculated once beforehand, and aren't among this design's timed runs.", "check_against_measurements": {"summary": "The work of adhesion was compared with published wetting, mostly read at second hand (Samsonov 1973, Passerone 2006 and 2007, and others). Nearly all is of liquid drops, whose works were divided by 0.78, the median ratio of the liquids' measured tensions to the calculated surface energies. On 18 pairs, changes were 1.21 J/m² off, against 1.36 for predicting none. All 18 were calculated to wet fully, though 13 were measured at over 90°, perhaps on oxidised faces. Each value is then twice the metal's surface energy, whatever the substrate. With one disputed pair, Cu on TiB₂, the method is no better than predicting no change. The height is unchecked. Those pairs are all on TiB₂, ZrB₂ and HfB₂, so the other borides are unchecked, as are films of Sb, Bi and compounds.", "properties": {"work of adhesion": {"bar": "missed, with an error in a change of 1.21 J/m² where at most 0.45 was allowed, and 55% of signs right where 80% were needed", "least_change_taken_as_resolved": "1.3 J/m²"}}}, "known_limit": "The work to part is the strained film's, while the metal's surface energy is the unstrained one. The contact angle, the cap on the work of adhesion and any interface energy therefore mix the two, and may be biased where the strain changes the film's area by over 5%, as it does in this cell. The size of that bias wasn't calculated.", "work_of_adhesion_J_per_m2": 5.44, "work_to_part_J_per_m2": 5.44, "work_to_part_before_sides_relax_J_per_m2": 6.22, "work_to_part_by_PET_MAD_J_per_m2": 4.74, "given_back_as_sides_relax_J_per_m2": {"film": 0.43, "ceramic": 0.35}, "contact_angle_degrees": 60, "metal_surface_energy_J_per_m2": 3.64, "ceramic_surface_energy_mean_of_both_faces_J_per_m2": 3.65, "first_layer_above_highest_ceramic_atom_angstrom": 1.77, "first_layer_to_nearest_ceramic_atom": {"Os–B": {"least_angstrom": 2.1, "mean_angstrom": 2.54, "film_atoms": 12, "film_atoms_near_the_least": 6, "near_means_within_angstrom": 0.35}, "Os–Ta": {"least_angstrom": 2.48, "mean_angstrom": 2.7, "film_atoms": 12, "film_atoms_near_the_least": 10, "near_means_within_angstrom": 0.35}}, "in_the_top_angstrom_of_a_cell_of_the_bare_face": "2 B and 2 Ta", "area_angstrom2": 81.4, "film_principal_strains": [0.0354, 0.0146], "angle_as_laid_between_film_shortest_in_plane_bond_and_face_shortest_repeat_degrees": 7.7, "k_mesh": [5, 2, 1], "crystals": ["TaB is indexed in Cmcm, with a = 3.272 Å, b = 8.666 Å, c = 3.150 Å, as DFT relaxed it. It started from the Crystallography Open Database's entry 2310099, which PET-MAD relaxed first."], "structure_relaxed_by_PET_MAD": {"cell_angstrom": [[-3.476, 4.393, 0.0], [-11.575, -8.785, 0.0], [0.0, 0.0, 26.721]], "elements": ["B", "B", "B", "B", "Ta", "Ta", "Ta", "Ta", "Ta", "Ta", "Ta", "Ta", "B", "B", "B", "B", "B", "B", "B", "B", "Ta", "Ta", "Ta", "Ta", "Ta", "Ta", "Ta", "Ta", "B", "B", "B", "B", "B", "B", "B", "B", "Ta", "Ta", "Ta", "Ta", "Ta", "Ta", "Ta", "Ta", "B", "B", "B", "B", "B", "B", "B", "B", "Ta", "Ta", "Ta", "Ta", "Ta", "Ta", "Ta", "Ta", "B", "B", "B", "B", "Os", "Os", "Os", "Os", "Os", "Os", "Os", "Os", "Os", "Os", "Os", "Os", "Os", "Os", "Os", "Os", "Os", "Os", "Os", "Os", "Os", "Os", "Os", "Os", "Os", "Os", "Os", "Os", "Os", "Os", "Os", "Os", "Os", "Os", "Os", "Os", "Os", "Os", "Os", "Os", "Os", "Os", "Os", "Os", "Os", "Os", "Os", "Os"], "positions_angstrom": [[-9.2, -0.462, 5.5], [-10.356, -4.854, 5.5], [-3.413, 3.931, 5.5], [-4.569, -0.462, 5.5], [-5.772, -2.515, 5.654], [-10.404, -2.515, 5.654], [-11.56, -6.908, 5.654], [-4.616, 1.878, 5.654], [-8.069, -4.24, 6.122], [-12.701, -4.24, 6.122], [-2.282, 0.153, 6.122], [-6.914, 0.153, 6.122], [-8.163, -1.862, 6.036], [-9.319, -6.254, 6.036], [-2.376, 2.531, 6.036], [-3.531, -1.862, 6.036], [-9.178, -2.756, 7.627], [-10.334, -7.149, 7.627], [-3.39, 1.636, 7.627], [-4.546, -2.756, 7.627], [-9.282, -0.377, 7.821], [-10.438, -4.769, 7.821], [-3.495, 4.016, 7.821], [-4.65, -0.377, 7.821], [-6.927, -2.131, 8.265], [-11.559, -2.131, 8.265], [-12.715, -6.524, 8.265], [-5.771, 2.262, 8.265], [-8.198, -4.145, 8.452], [-12.829, -4.145, 8.452], [-2.41, 0.248, 8.452], [-7.042, 0.248, 8.452], [-8.006, -0.643, 9.839], [-9.167, -5.028, 9.836], [-13.81, -5.008, 9.86], [-3.388, -0.625, 9.833], [-9.275, -2.667, 10.008], [-10.437, -7.033, 10.036], [-3.502, 1.754, 10.024], [-4.642, -2.665, 10.011], [-6.903, -4.427, 10.415], [-11.57, -4.385, 10.513], [-1.156, 0.021, 10.507], [-5.778, -0.012, 10.493], [-7.023, -2.034, 10.624], [-11.666, -2.025, 10.651], [-12.864, -6.375, 10.678], [-5.904, 2.383, 10.629], [-7.95, -2.918, 11.94], [-12.622, -2.86, 12.074], [-2.258, 1.524, 12.068], [-6.856, 1.494, 12.015], [-8.093, -0.62, 12.281], [-9.209, -4.919, 12.266], [-13.972, -4.881, 12.348], [-3.517, -0.501, 12.238], [-5.691, -2.378, 12.592], [-10.361, -2.293, 12.61], [-11.58, -6.561, 12.625], [-4.677, 2.127, 12.607], [-6.984, -4.284, 12.621], [-11.678, -4.215, 12.942], [-1.233, 0.13, 12.869], [-5.882, 0.114, 12.853], [-13.951, -7.504, 14.374], [-15.669, -5.324, 14.818], [-16.68, -8.039, 14.831], [-17.914, -10.394, 14.892], [-18.403, -5.827, 14.758], [-19.49, -8.293, 14.811], [-20.482, -10.851, 14.823], [-21.759, -13.382, 14.712], [-22.27, -8.685, 14.716], [-23.576, -11.195, 14.708], [-24.407, -13.788, 14.812], [-26.152, -11.757, 14.943], [-14.148, -6.022, 16.902], [-15.965, -3.791, 16.959], [-16.925, -6.371, 16.924], [-18.034, -8.871, 16.984], [-15.144, -8.578, 16.877], [-19.77, -6.697, 16.929], [-20.804, -9.275, 16.88], [-21.906, -11.819, 16.885], [-19.06, -11.518, 16.943], [-23.639, -9.636, 16.863], [-24.608, -12.235, 16.97], [-22.92, -14.422, 16.938], [-13.925, -7.581, 19.065], [-15.663, -5.384, 19.065], [-16.724, -7.947, 19.065], [-17.784, -10.509, 19.065], [-18.462, -5.751, 19.065], [-19.522, -8.313, 19.065], [-20.582, -10.875, 19.065], [-21.642, -13.438, 19.065], [-22.32, -8.679, 19.065], [-23.38, -11.241, 19.065], [-24.44, -13.804, 19.065], [-26.178, -11.607, 19.065], [-14.151, -5.995, 21.22], [-15.889, -3.798, 21.22], [-16.95, -6.361, 21.22], [-18.01, -8.923, 21.22], [-15.212, -8.557, 21.22], [-19.748, -6.727, 21.22], [-20.808, -9.289, 21.22], [-21.868, -11.851, 21.22], [-19.07, -11.485, 21.22], [-23.606, -9.655, 21.22], [-24.666, -12.217, 21.22], [-22.928, -14.414, 21.22]]}, "structure_relaxed_by_DFT": {"cell_angstrom": [[-3.476, 4.393, 0.0], [-11.575, -8.785, 0.0], [0.0, 0.0, 26.721]], "elements": ["B", "B", "B", "B", "Ta", "Ta", "Ta", "Ta", "Ta", "Ta", "Ta", "Ta", "B", "B", "B", "B", "B", "B", "B", "B", "Ta", "Ta", "Ta", "Ta", "Ta", "Ta", "Ta", "Ta", "B", "B", "B", "B", "B", "B", "B", "B", "Ta", "Ta", "Ta", "Ta", "Ta", "Ta", "Ta", "Ta", "B", "B", "B", "B", "B", "B", "B", "B", "Ta", "Ta", "Ta", "Ta", "Ta", "Ta", "Ta", "Ta", "B", "B", "B", "B", "Os", "Os", "Os", "Os", "Os", "Os", "Os", "Os", "Os", "Os", "Os", "Os", "Os", "Os", "Os", "Os", "Os", "Os", "Os", "Os", "Os", "Os", "Os", "Os", "Os", "Os", "Os", "Os", "Os", "Os", "Os", "Os", "Os", "Os", "Os", "Os", "Os", "Os", "Os", "Os", "Os", "Os", "Os", "Os", "Os", "Os", "Os", "Os"], "positions_angstrom": [[-9.2, -0.462, 5.5], [-10.356, -4.854, 5.5], [-3.413, 3.931, 5.5], [-4.569, -0.462, 5.5], [-5.772, -2.515, 5.654], [-10.404, -2.515, 5.654], [-11.56, -6.908, 5.654], [-4.616, 1.878, 5.654], [-8.069, -4.24, 6.122], [-12.701, -4.24, 6.122], [-2.282, 0.153, 6.122], [-6.914, 0.153, 6.122], [-8.163, -1.862, 6.036], [-9.319, -6.254, 6.036], [-2.376, 2.531, 6.036], [-3.531, -1.862, 6.036], [-9.178, -2.756, 7.627], [-10.334, -7.149, 7.627], [-3.39, 1.636, 7.627], [-4.546, -2.756, 7.627], [-9.282, -0.377, 7.821], [-10.438, -4.769, 7.821], [-3.495, 4.016, 7.821], [-4.65, -0.377, 7.821], [-6.927, -2.131, 8.265], [-11.559, -2.131, 8.265], [-12.715, -6.524, 8.265], [-5.771, 2.262, 8.265], [-8.198, -4.145, 8.452], [-12.829, -4.145, 8.452], [-2.41, 0.248, 8.452], [-7.042, 0.248, 8.452], [-8.005, -0.644, 9.837], [-9.169, -5.024, 9.833], [-13.822, -5.0, 9.864], [-3.395, -0.621, 9.831], [-9.281, -2.664, 10.006], [-10.456, -7.025, 10.032], [-3.523, 1.764, 10.019], [-4.651, -2.667, 10.005], [-6.903, -4.42, 10.414], [-11.578, -4.362, 10.517], [-1.17, 0.044, 10.511], [-5.78, -0.013, 10.485], [-7.026, -2.027, 10.618], [-11.683, -2.007, 10.645], [-12.889, -6.357, 10.668], [-5.908, 2.397, 10.619], [-7.95, -2.924, 11.94], [-12.64, -2.841, 12.076], [-2.267, 1.535, 12.076], [-6.866, 1.488, 12.023], [-8.09, -0.628, 12.277], [-9.221, -4.91, 12.268], [-13.991, -4.864, 12.35], [-3.527, -0.488, 12.237], [-5.688, -2.378, 12.588], [-10.363, -2.273, 12.602], [-11.6, -6.535, 12.602], [-4.69, 2.145, 12.591], [-6.987, -4.282, 12.63], [-11.703, -4.181, 12.965], [-1.226, 0.164, 12.886], [-5.89, 0.099, 12.865], [-13.976, -7.536, 14.432], [-15.706, -5.339, 14.799], [-16.717, -8.008, 14.809], [-18.002, -10.352, 14.819], [-18.426, -5.821, 14.715], [-19.56, -8.271, 14.786], [-20.538, -10.796, 14.796], [-21.783, -13.377, 14.677], [-22.343, -8.644, 14.707], [-23.616, -11.19, 14.661], [-24.441, -13.765, 14.789], [-26.19, -11.786, 14.882], [-14.18, -6.001, 16.872], [-15.998, -3.778, 16.912], [-16.977, -6.344, 16.896], [-18.074, -8.86, 16.936], [-15.183, -8.566, 16.823], [-19.806, -6.671, 16.892], [-20.862, -9.243, 16.855], [-21.931, -11.811, 16.853], [-19.117, -11.494, 16.897], [-23.684, -9.627, 16.828], [-24.664, -12.21, 16.922], [-22.96, -14.41, 16.899], [-13.966, -7.561, 18.986], [-15.703, -5.364, 18.986], [-16.764, -7.927, 18.986], [-17.824, -10.489, 18.986], [-18.502, -5.731, 18.986], [-19.562, -8.293, 18.986], [-20.622, -10.855, 18.986], [-21.682, -13.418, 18.986], [-22.36, -8.659, 18.986], [-23.42, -11.221, 18.986], [-24.48, -13.784, 18.986], [-26.218, -11.587, 18.986], [-14.191, -5.975, 21.142], [-15.929, -3.778, 21.142], [-16.99, -6.341, 21.142], [-18.05, -8.903, 21.142], [-15.252, -8.537, 21.142], [-19.788, -6.707, 21.142], [-20.848, -9.269, 21.142], [-21.908, -11.831, 21.142], [-19.11, -11.465, 21.142], [-23.646, -9.635, 21.142], [-24.706, -12.197, 21.142], [-22.968, -14.394, 21.142]]}, "run_times": ["search of a film's placings with PET-MAD (112 atoms): 62 s on 16 vCPUs (AMD EPYC).", "r²SCAN+rVV10 relaxation of a slab, 5 runs (48 to 112 atoms): 85 to 648 s each on 16 vCPUs (Intel Xeon)."]}